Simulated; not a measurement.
{"formula": "Hf3Zr3MnSb2", "space_group": "P-62m", "property": "magnetic moments under pressure", "method": {"name": "r²SCAN, from cells of slightly less and more volume with the shape and atoms relaxed, at 0 K", "program": "dft", "known_error": "In our tests of r²SCAN on three strongly magnetic metals, the net moment's fall with pressure was within 12% of the measured one in two of them, but three times too small in YFe₂, and in 29 crystals whose d ln m/d ln V was 1 or more, another meta-GGA found no magnetic order in half, and typically differed by a factor of two in the rest."}, "notes": ["The values leave out spin–orbit coupling.", "The remaining notes are on the crystal's structure and ground state.", "r²SCAN can give a metal moments that are too large, or that the real one lacks, and can choose the wrong order."], "values": {"log_moment_slope_with_log_volume": 1.55, "hydrostatic_bulk_modulus_GPa": 112}, "structure": {"cell": {"a": 7.686, "c": 3.763}, "sites": [["Hf", "3f", 0.2396, 0, 0], ["Zr", "3g", 0.5997, 0, 0.5], ["Mn", "1b", 0, 0, 0.5], ["Sb", "2c", "1/3", "2/3", 0]], "relaxed_in": "r²SCAN", "starting_structure": "a calculated one from the Open Quantum Materials Database"}, "ground_state": {"method": "r²SCAN", "program": "dft", "energy_above_hull_meV_per_atom": 0, "magnetic_order": "antiferromagnetic"}, "notes_on_the_results": {"notes": ["With 2% less and more volume (steps of 0.02 in ln V), and the shape and atoms relaxed, in the same magnetic order, the pressure changes by +2.33 and −2.14 GPa, which is a bulk modulus of 112 GPa. Each 1% of volume changes a by 0.24% and c by 0.53%.", "The integral of the spin density's size, which is 0.47 μB per atom, changes by −3.22% when squeezed and by +3.00% when stretched, so d ln m/d ln V is 1.55."]}, "run_times": {"this_property": ["r²SCAN relaxation in a fixed cell, 8 runs (18 atoms, 240 k-points, spin-polarised): from 89 s to 3.8 min (both of those: 3 steps) on 16 vCPUs, summing to 19 min."]}}